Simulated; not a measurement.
{"formula": "Ti3Ge2", "space_group": "P4/mbm", "property": "plasma frequency and Fermi velocity", "method": {"name": "r²SCAN", "program": "The DFT code and BoltzTraP2 26.3.1", "known_error": "In our tests on 28 metals, its plasma frequencies missed the measured ones by 13% in the median and were mostly too high, most of all in the magnets Fe and FeSn, at 1.7 and 2.6 times the measured."}, "notes": ["BoltzTraP2 interpolated the bands from 180 irreducible k-points. The sums over the Fermi surface are at 300 K, without spin–orbit coupling. The plasma frequency is Drude's, unscreened. All electrons are taken to have one mean free path λ, which isn't calculated. Correlations that make electrons heavier are left out.", "These are the figures of the magnetic order that is given, and can change much with that order."], "caution": "The crystal's structure or ground state is in some doubt; see the notes after the results.", "structure": {"cell": {"a": 6.768, "c": 3.491}, "sites": [["Ti", "2a", 0, 0, 0], ["Ti", "4h", 0.1688, 0.6688, 0.5], ["Ge", "4g", 0.3667, 0.8667, 0]], "relaxed_in": "r²SCAN", "starting_structure": "a calculated one from the Alexandria database"}, "values": {"plasma_frequency_eV": 2.22, "rms_fermi_velocity_1e5_m_per_s": 2.16, "resistivity_times_mean_free_path_1e-16_ohm_m2": 23.3, "lowest_plasma_frequency_eV": 2.09, "highest_plasma_frequency_eV": 2.28, "resistivity_times_mean_free_path_along_best_axis_1e-16_ohm_m2": 22.5, "resistivity_times_mean_free_path_along_worst_axis_1e-16_ohm_m2": 25.4}, "ground_state": {"method": "r²SCAN", "program": "dft", "energy_above_hull_meV_per_atom": 45, "magnetic_order": "antiferromagnetic", "kind_of_order_is_decided_in_this_method": false}, "notes_on_the_results": {"notes": ["The plasma frequency is 2.28 eV in the ab plane and 2.09 along c, with a root mean square of 2.22. On their own k-mesh, these sums have 0.64 states per eV and atom at the Fermi level.", "The resistivity times λ is 22.5 × 10⁻¹⁶ Ω m² in the ab plane and 25.4 along c, with a harmonic mean of 23.3.", "The remaining notes are on the crystal's structure and ground state.", "The magnetic order is undecided, since the lowest states are too close to rank with confidence. Only some starts reach its moments, and DFT often gives such a metal moments that the real one lacks, so this one's may not be real."]}, "run_times": {"this_property": ["r²SCAN single point with band energies, 5 runs (20 atoms, 288 k-points, spin-polarised): from 39 s (bands at 36 k-points) to 1.7 min (bands at 320 k-points) on 16 vCPUs (AMD EPYC), summing to 5.7 min.", "BoltzTraP2, band interpolation and Boltzmann transport, 3 runs (20 atoms, 24 bands): from 3 s (75 irreducible k-points) to 4 s (36 irreducible k-points) on 4 vCPUs (AMD EPYC), summing to 10 s.", "Together these used 92 vCPU-minutes."]}}